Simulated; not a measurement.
{"formula": "LaRhCuGa2", "space_group": "P4/nmm", "property": "optical response and colour of a metal", "method": {"name": "r²SCAN", "program": "dft", "known_error": "In our tests on 21 metals, its reflectance near 633 nm missed the measured one by 4 percentage points in the median, but by 19 to 28 in copper, TiN and AuAl₂, and in an earlier test by 38 in VN."}, "notes": ["The spectrum is that of independent particles, without local fields or spin–orbit coupling. The free electrons' damping isn't calculated, but taken as 0.1 eV. The transitions between bands are smeared by 0.1 eV, and their lifetimes, which would smooth peaks and dips, are left out.", "A reflectance is a flat surface's at normal incidence, and the colour is that of its mirror reflection in daylight. They and ε are means over polarisations. The film is free-standing and has that mean ε, and the sunlight is AM1.5G. The sphere is far smaller than the wavelength, and a value for a range is a mean over photon energy.", "r²SCAN puts the filled d bands of Cu too high, so any transitions from them begin too low, in a true metal by some tenths of an eV. r²SCAN misplaces the f levels of La, so the transitions from or to them are unreliable.", "The lowest plasmon is taken as the first energy at which ε₁ rises through zero with an ε₂ under 2, or under 5 if that zero is sharp. The strongest peak of energy loss can lie far higher. Over 8 eV ε₁ often grazes zero, so the plasmon can be many eV wide, and another zero could have counted. Its energy hasn't been tested against measurement."], "values": {"unscreened_plasma_energy_of_free_electrons_eV": 4.26, "least_unscreened_plasma_energy_over_polarisations_eV": 3.83, "polarisation_of_plasmon_and_onset": "across c", "lowest_plasmon_eV": 13.2, "interband_onset_eV": null, "reflectance_percent": {"450 nm": 51, "550 nm": 58, "633 nm": 61, "650 nm": 61}, "permittivity_at_633_nm": {"ε1": -8.3, "ε2": 22}, "interband_ε2": {"0.5 eV": 86, "0.75 eV": 45, "1 eV": 36, "1.25 eV": 29, "1.5 eV": 26, "2 eV": 20, "3 eV": 9.0, "5 eV": 7.0}, "plasmonic_quality_−ε1/ε2_at_633_nm": 0.39, "colour_CIELAB": {"L*": 81, "a*": 0, "b*": 7, "C*": 7}, "sunlight_absorbed_by_an_opaque_piece_percent": 37, "daylight_through_a_10_nm_film_percent": 27, "width_of_hyperbolic_range_eV": 0.0, "absorption_of_a_small_sphere_in_water_um2_per_um3": {"400 to 700 nm": 21, "700 to 1350 nm": 4.9}, "mean_interband_ε2_from_800_to_2500_nm": 41}, "structure": {"origin_choice": 2, "cell": {"a": 4.309, "c": 9.941}, "sites": [["La", "2c", 0.25, 0.25, 0.2459], ["Rh", "2a", 0.75, 0.25, 0], ["Cu", "2c", 0.25, 0.25, 0.6271], ["Ga", "2b", 0.75, 0.25, 0.5], ["Ga", "2c", 0.25, 0.25, 0.8763]], "relaxed_in": "r²SCAN", "starting_structure": "a calculated one from the Open Quantum Materials Database"}, "ground_state": {"method": "r²SCAN", "program": "dft", "energy_above_hull_meV_per_atom": 1, "magnetic_order": "none"}, "notes_on_the_results": {"notes": ["The free electrons' plasma energy is 4.26 eV (4.5 across c and 3.8 along c). The plasmon is given for light polarised across c, where the crystal conducts best. That polarisation's ε₁ first rises through zero at 6.62 eV, but with an ε₂ of 4.4 that is too damped to count as a plasmon. With such a loss a zero counts only if its width is under a fifth of its energy, and this one's width is 3.54 eV. The lowest zero that is sharp, or has little loss, is the plasmon at 13.20 eV.", "For light polarised across c, the ε₂ of the transitions between bands is already over 1 at 0.3 eV, the lowest energy that is looked at, so no onset is given. A clear window, in which it stays under 1 just above the plasmon, is looked for only where the plasmon lies under 5 eV.", "At 633 nm, by axis, ε is −11 + 27i across c and −3.2 + 11i along c. Depending on the polarisation, it reflects 67% across c and 51% along c, a contrast of 16 points.", "The absorption of a small sphere of it in water has no strong, clear peak between 0.5 and 5 eV, but rises to 73 μm² per μm³ by 5 eV. The sphere's plasmon needs ε₁ near −3.5 and a small ε₂.", "From 2.32 eV to 4.45 eV, ε₁ is negative for one polarisation and positive for another, and that is the widest of several such stretches. But to count as hyperbolic it has to be larger in size than ε₂ in both, and no such range is 0.05 eV wide. Within that stretch it comes nearest at 3.22 eV, where ε is −2.1 + 8.0i across c and 2.5 + 9.9i along c."]}, "run_times": {"this_property": ["r²SCAN single point with independent-particle optics (10 atoms, 294 k-points, 147-point k-mesh for the optics, 165 bands, k·p interpolation between the k-points): 73 s on 4 vCPUs (AMD EPYC)."]}}